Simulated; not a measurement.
{"formula": "CsV3F9", "space_group": "P6/mmm", "property": "plasma frequency and Fermi velocity", "method": {"name": "r²SCAN+U (U = 1 eV on V)", "program": "The DFT code and BoltzTraP2 26.3.1", "known_error": "In our tests on 28 metals, its plasma frequencies missed the measured ones by 13% in the median and were mostly too high, most of all in the magnets Fe and FeSn, at 1.7 and 2.6 times the measured."}, "notes": ["BoltzTraP2 interpolated the bands from 228 irreducible k-points. The sums over the Fermi surface are at 300 K, without spin–orbit coupling. The plasma frequency is Drude's, unscreened. All electrons are taken to have one mean free path λ, which isn't calculated. Correlations that make electrons heavier are left out.", "These figures depend on the U, and this method can leave a real Mott insulator metallic.", "These are the figures of the magnetic order that is given, and can change much with that order.", "The remaining notes are on the crystal's structure and ground state.", "r²SCAN+U can choose the wrong magnetic order, or give one to a crystal that really has none."], "caution": "The crystal's structure or ground state is in some doubt; see the notes after the results.", "structure": {"cell": {"a": 7.543, "c": 3.92}, "sites": [["Cs", "1a", 0, 0, 0], ["V", "3g", 0.5, 0, 0.5], ["F", "3f", 0.5, 0, 0], ["F", "6m", 0.2031, 0.4062, 0.5]], "relaxed_in": "r²SCAN+U (U = 1 eV on V)", "starting_structure": "a calculated one from the Alexandria database"}, "values": {"plasma_frequency_eV": 1.15, "rms_fermi_velocity_1e5_m_per_s": 1.53, "resistivity_times_mean_free_path_1e-16_ohm_m2": 65.9, "lowest_plasma_frequency_eV": 0.64, "highest_plasma_frequency_eV": 1.76, "resistivity_times_mean_free_path_along_best_axis_1e-16_ohm_m2": 28.7, "resistivity_times_mean_free_path_along_worst_axis_1e-16_ohm_m2": 186, "spin_polarisation_of_current_percent": 100}, "ground_state": {"method": "r²SCAN+U", "program": "dft", "energy_above_hull_meV_per_atom": 0, "magnetic_order": "ferromagnetic"}, "notes_on_the_results": {"notes": ["The plasma frequency is 0.64 eV in the ab plane and 1.76 along c, with a root mean square of 1.15.", "The resistivity times λ is 186 × 10⁻¹⁶ Ω m² in the ab plane and 28.7 along c, with a harmonic mean of 65.9.", "The mean plasma frequency is 1.15 eV for the majority spin and 0.00 eV for the minority spin, which add in squares. In these sums the two spins have 0.32 and 0.00 states per eV and atom. With one relaxation time, the current's spin polarisation is 100%, in favour of the majority spin.", "The remaining notes are on the crystal's structure and ground state.", "The crystal comes out as a metal with its U, which suits insulators: a U favours moments, and an order of charges or orbitals that would open a gap can be missed."]}, "run_times": {"this_property": ["r²SCAN+U single point with band energies, 5 runs (13 atoms, 784 k-points, spin-polarised): from 21 s (bands at 49 k-points) to 51 s (bands at 228 k-points) on 16 vCPUs (Intel Xeon), summing to 3.1 min.", "BoltzTraP2, band interpolation and Boltzmann transport, 3 runs (13 atoms, 4 bands): from 3 s (49 irreducible k-points) to 3 s (228 irreducible k-points) on 4 vCPUs (Intel Xeon), summing to 9 s.", "Together these used 51 vCPU-minutes."]}}